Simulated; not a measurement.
{"formula": "LaMoO4", "space_group": "P4/nbm", "property": "electric field gradients and quadrupole couplings", "method": {"name": "r²SCAN+U (U = 2.7 eV on Mo)", "program": "dft", "known_error": "In our tests on 74 crystals, none a known magnet or with a U, 83 quadrupole couplings lay typically 10% from the measured ones, but small ones can be far off, and in four salts with nearly degenerate d orbitals Fe's Mössbauer splittings were mostly 1.6 to 3 times too large."}, "notes": ["The gradients are for atoms at rest. Vzz is the tensor's principal value of largest size. A coupling is the size of eQVzz/h, for the isotope's tabulated quadrupole moment Q (Stone, IAEA, INDC(NDS)-0833, 2021).", "The gradients are those of the magnetic state, whose order, uneven filling of the orbitals or slight distortion can give a site a gradient or an asymmetry that the structure's symmetry forbids. Where it makes a site's atoms differ, the largest is given. An NQR line leaves out the hyperfine field of that order, which would split it.", "The remaining notes are on the crystal's structure and ground state.", "The gap in r²SCAN+U may be too narrow, but a U on Mo or W can also open a gap in a crystal that is really a metal.", "r²SCAN+U can choose the wrong magnetic order, or give one to a crystal that really has none.", "A U can give moments to a compound with one d electron that really has none, as it does the metal SrVO₃, and VO₂, whose ions really pair."], "caution": "The crystal's structure or ground state is in some doubt; see the notes after the results.", "values": {"sites": {"La": {"Vzz_1e21_V_per_m2": 6.86, "asymmetry": 0.01, "Vzz_axis": "along c", "isotope": "139La", "quadrupole_coupling_size_MHz": 34.2, "highest_NQR_line_MHz": 7.32}, "Mo": {"Vzz_1e21_V_per_m2": 2.52, "asymmetry": 0.01, "isotope": "95Mo", "quadrupole_coupling_size_MHz": 1.34, "highest_NQR_line_MHz": 0.402}, "O": {"Vzz_1e21_V_per_m2": 4.35, "asymmetry": 0.5, "isotope": "17O", "quadrupole_coupling_size_MHz": 2.69, "highest_NQR_line_MHz": 0.773}}}, "structure": {"origin_choice": 2, "cell": {"a": 5.697, "c": 5.173}, "sites": [["La", "2a", 0.25, 0.25, 0], ["Mo", "2d", 0.75, 0.25, 0.5], ["O", "8m", 0.0773, 0.9227, 0.2626]], "relaxed_in": "r²SCAN+U (U = 2.7 eV on Mo)", "starting_structure": "a calculated one from the Alexandria database"}, "ground_state": {"method": "r²SCAN+U", "program": "dft", "energy_above_hull_meV_per_atom": 38, "magnetic_order": "antiferromagnetic"}, "notes_on_the_results": {"notes": ["Among the atoms of La, Vzz lies along 2 different directions.", "The remaining notes are on the crystal's structure and ground state.", "The crystal's relaxation began in space group Pnc2 with 12 atoms in the primitive cell, and ended within 0.03 Å of the higher symmetry of space group P4/nbm.", "Another structure of this formula, one from Alexandria in space group C2/c, lies 28 meV per atom below the crystal.", "The electrons with a U may settle in several states, and this is the lowest that a search found in this cell."]}, "run_times": {"this_property": ["r²SCAN+U single point with electric field gradients (12 atoms, 240 k-points, spin-polarised): 43 s on 16 vCPUs (AMD EPYC)."]}}